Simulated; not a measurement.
{"formula": "ZrTi2Ni4Sb4", "space_group": "I-42m", "property": "Seebeck coefficient against doping and temperature", "of": {"carriers": "electrons"}, "method": {"name": "Boltzmann equation at a constant relaxation time, on r²SCAN's bands with spin–orbit coupling", "program": "The DFT code and BoltzTraP2 26.3.1", "known_error": "In our tests on 18 doped crystals with gaps under 1 eV in r²SCAN, it missed 76 measured coefficients by 24 μV/K in the median, and nine in ten by under 100."}, "notes": ["BoltzTraP2 interpolated the bands from 232 k-points that symmetry leaves distinct, and misses further points near the edges by about 1 meV.", "In an intermetallic compound of a transition metal, HSE06 can make the gap far too wide.", "Each mass is that of one parabolic band with as many electrons and the same conductivity or Seebeck coefficient. Those are of the electrons alone, and count the undoped crystal's own among them.", "The values without an axis are for grains of all orientations side by side.", "While one sign of carrier conducts, the coefficient depends on how the relaxation time changes with energy, and not on its length. The second set of values has scattering in proportion to the density of states, which in doped crystals missed measurements by more, nearly always falling short, and sometimes had the wrong sign.", "Doping only moves the Fermi level in the static crystal's bands, which is crude at 10²¹ per cm³. Phonon drag and polarons are left out, and whether the crystal can be so doped or so heated isn't calculated."], "caution": "Some of these results are doubtful; see the notes after them.", "values": {"net_doping_per_cm3": [1e+18, 1e+19, 1e+20, 1e+21], "seebeck_coefficient_microvolt_per_K": {"300 K": [-600, -403, -214, -67], "600 K": [-645, -494, -299, -125], "900 K": [-190, -408, -349, -167]}, "seebeck_coefficient_with_scattering_by_density_of_states_microvolt_per_K": {"300 K": [-540, -344, -166, -39], "600 K": [-623, -439, -246, -76], "900 K": [-404, -437, -290, -106]}, "seebeck_coefficient_by_axis_microvolt_per_K": {"a": {"300 K": [-622, -425, -234, -79], "600 K": [-638, -518, -323, -144], "900 K": [-89, -378, -373, -189]}, "c": {"300 K": [-589, -392, -203, -58], "600 K": [-649, -477, -282, -107], "900 K": [-306, -435, -328, -144]}}, "conductivity_over_relaxation_time_1e18_per_ohm_m_s": {"300 K": [0.022, 0.22, 2.2, 22], "600 K": [0.023, 0.22, 2.2, 22], "900 K": [0.18, 0.29, 2.1, 20]}, "conductivity_over_relaxation_time_by_axis_1e18_per_ohm_m_s": {"a": {"300 K": [0.011, 0.11, 1.2, 15], "600 K": [0.015, 0.14, 1.4, 16], "900 K": [0.14, 0.21, 1.5, 15]}, "c": {"300 K": [0.043, 0.43, 4.2, 37], "600 K": [0.041, 0.39, 3.8, 34], "900 K": [0.25, 0.44, 3.4, 29]}}, "undoped_seebeck_coefficient_microvolt_per_K": {"600 K": -120, "900 K": -146}, "undoped_seebeck_coefficient_with_scattering_by_density_of_states_microvolt_per_K": {"600 K": -534, "900 K": -388}, "undoped_seebeck_coefficient_by_axis_microvolt_per_K": {"a": {"600 K": 99, "900 K": -38}, "c": {"600 K": -362, "900 K": -273}}, "undoped_conductivity_over_relaxation_time_1e18_per_ohm_m_s": {"600 K": 0.0075, "900 K": 0.18}, "undoped_conductivity_over_relaxation_time_by_axis_1e18_per_ohm_m_s": {"a": {"600 K": 0.0059, "900 K": 0.14}, "c": {"600 K": 0.011, "900 K": 0.24}}, "undoped_carriers_of_each_sign_per_cm3": {"600 K": 2e+17, "900 K": 5.4e+18}, "fermi_level_above_the_conduction_band_bottom_eV": {"300 K": [-0.11, -0.05, 0.02, 0.16], "600 K": [-0.28, -0.16, -0.04, 0.14], "900 K": [-0.34, -0.28, -0.11, 0.11]}, "conductivity_mass_in_electron_masses": {"300 K": [1.3, 1.3, 1.3, 1.3], "600 K": [1.3, 1.3, 1.3, 1.3], "900 K": [1.3, 1.3, 1.4, 1.4]}, "seebeck_mass_in_electron_masses": {"300 K": [2.3, 2.3, 2.3, 2.3], "600 K": [2.3, 2.3, 2.3, 2.4], "900 K": [2.4, 2.4, 2.4, 2.4]}, "highest_power_factor_over_relaxation_time_1e10_W_per_m_K2_s": {"300 K": 12, "600 K": 34, "900 K": 55}, "doping_at_that_power_factor_per_cm3": {"300 K": 3e+20, "600 K": 9e+20, "900 K": 1e+21}, "seebeck_coefficient_at_that_power_factor_microvolt_per_K": {"300 K": -131, "600 K": -132, "900 K": -167}, "gap_of_these_bands_eV": 0.81}, "structure": {"cell": {"a": 5.954, "c": 11.733}, "sites": [["Zr", "2a", 0, 0, 0], ["Ti", "4d", 0, 0.5, 0.25], ["Ni", "8i", 0.2408, 0.2408, 0.1328], ["Sb", "4c", 0, 0.5, 0], ["Sb", "4e", 0, 0, 0.2635]], "relaxed_in": "r²SCAN", "starting_structure": "a calculated one from the Open Quantum Materials Database"}, "ground_state": {"method": "r²SCAN", "program": "dft", "energy_above_hull_meV_per_atom": 11, "magnetic_order": "none"}, "notes_on_the_results": {"notes": ["The undoped crystal's own electrons and holes change the coefficient by 10 μV/K or more up to 10¹⁸ per cm³ at 600 K and up to 10¹⁹ at 900 K, and the second set's often at heavier doping and lower temperature too. Those values hang on the gap, and on giving electrons and holes the same relaxation time. HSE06 gives these bands a gap of 0.92 eV.", "The bands have a gap of 0.81 eV, against a gap of 0.84 eV without spin–orbit coupling.", "Within 0.3 eV of their bottom, the conduction bands have minima at the zone-boundary point k = (0, 0, 1) (one valley), at the zone-boundary point k = (0, 0, 1) (one valley, 0.04 eV higher) and at the zone-boundary point k = (0, 0, 1) (one valley, 0.19 eV higher). Here k is in the reciprocal axes of the conventional cell. Valleys with a barrier of under 15 meV between them count as one.", "The undoped values hang on the gap, and the coefficient above all on the assumption that electrons and holes have the same relaxation time. At 300 K the gap is too wide for the sums to give them.", "The highest power factor is sought among the dopings of 10¹⁷ to 10²¹ per cm³ that give the coefficient the carriers' own sign, and leave the Fermi level within 0.5 eV of the gap. At 900 K it is still rising at one of those limits.", "The remaining notes are on the crystal's structure and ground state.", "Without spin–orbit coupling, a narrow gap in r²SCAN of a compound of Sb, Te, Hg or Tl can be too wide as well as too narrow."]}, "run_times": {"this_property": ["r²SCAN+SOC single point with band energies, 3 runs (11 atoms, 5×5×5 k-mesh): from 22 s (bands at 27 k-points) to 82 s (bands at 113 k-points) on 16 vCPUs, summing to 3.1 min.", "BoltzTraP2, band interpolation and Boltzmann transport (11 atoms, 32 bands, 232 irreducible k-points): 16 s on 4 vCPUs (AMD EPYC).", "BoltzTraP2, band interpolation and search for valleys (11 atoms, 32 bands, 232 irreducible k-points): 5 s on 4 vCPUs (AMD EPYC).", "Together these used 51 vCPU-minutes."]}}